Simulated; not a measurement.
{"formula": "Zr2RhPt3Si4", "space_group": "P-4m2", "property": "relaxed structure and formation energy", "method": {"name": "r²SCAN", "program": "dft", "known_error": "On alloys and other crystals with few anions or none in our tests, it missed measured formation enthalpies by 0.05 eV per atom and volumes by 1.5% on average. Its competing phases and elements may have used any of our builds. Put on one zero, their energies agreed within 0.13 meV per atom in nine of ten, but about one magnetic run in fifty ended in another state."}, "notes": ["A learned potential took the relaxation's first steps, and DFT finished it. No distortion of lower symmetry was looked for, except any that an order of spins or orbitals brings, so the crystal may be unstable against one.", "The values with spin–orbit coupling rest on a further run, with no atom moved. All the others leave it out.", "The hull is built from a list of measured and predicted phases of these elements, in the same method. Most of those were relaxed by a learned potential and then loosely by DFT, which in a few left the potential's cell as it was.", "In our tests the cohesive energies of 22 transition metals missed by 0.4 eV per atom on average, and a compound carries its elements' errors in proportion.", "The states at the Fermi level are averaged over about 0.1 eV.", "A label such as Pt1 counts that element's sites, in the structure's order.", "The formation energy is relative to ω-Zr (lower in r²SCAN than its usual form), fcc Rh, fcc Pt and diamond Si.", "Our list of phases has no other structure of this formula, so none was compared."], "structure": {"cell": {"a": 3.867, "c": 10.641}, "sites": [["Zr", "2g", 0, 0.5, 0.223], ["Rh", "1a", 0, 0, 0], ["Pt", "1b", 0.5, 0.5, 0], ["Pt", "2g", 0, 0.5, 0.6386], ["Si", "1c", 0.5, 0.5, 0.5], ["Si", "1d", 0, 0, 0.5], ["Si", "2g", 0, 0.5, 0.8601]], "relaxed_in": "r²SCAN", "before_relaxation": {"source": "a calculated one from the Alexandria database", "space_group": "P-4m2", "cell": {"a": 3.891, "c": 10.691}, "sites": [["Zr", "2g", 0, 0.5, 0.2247], ["Rh", "1a", 0, 0, 0], ["Pt", "1b", 0.5, 0.5, 0], ["Pt", "2g", 0, 0.5, 0.6387], ["Si", "1c", 0.5, 0.5, 0.5], ["Si", "1d", 0, 0, 0.5], ["Si", "2g", 0, 0.5, 0.8599]]}}, "values": {"formation_energy_eV_per_atom": -1.024, "energy_above_hull_meV_per_atom": 49, "cohesive_energy_eV_per_atom": 6.28, "band_gap_eV": 0.0, "states_at_fermi_level_per_eV_per_atom": 0.23, "unenhanced_sommerfeld_coefficient_mJ_per_K2_per_mol_of_atoms": 0.54, "density_g_per_cm3": 10.26, "volume_Å3_per_atom": 15.91, "magnetic_order": "none", "formation_energy_with_spin_orbit_eV_per_atom": -1.022, "band_gap_with_spin_orbit_eV": 0.0, "states_at_fermi_level_with_spin_orbit_per_eV_per_atom": 0.24, "dimensions_of_bonding": 3, "is_polar": false, "nearest_neighbours_Å": {"Pt–Si": 2.36, "Rh–Si": 2.44, "Zr–Si": 2.87}, "neighbours": {"Zr": "8 Si (4 at 2.87 and 4 at 3.52 Å), 2 Rh at 3.06 Å and 6 Pt (2 at 3.06 and 4 at 3.11 Å)", "Rh": "4 Si at 2.44 Å, 4 Pt at 2.73 Å and 4 Zr at 3.06 Å [cuboctahedron]", "Pt1": "4 Si at 2.44 Å, 4 Rh at 2.73 Å and 4 Zr at 3.06 Å [cuboctahedron]", "Pt2": "5 Si (1 at 2.36 and 4 at 2.43 Å) and 4 Zr at 3.11 Å", "Si1 and Si2": "4 Pt at 2.43 Å, 4 Si at 2.73 Å and 4 Zr at 3.52 Å", "Si3": "3 Pt (1 at 2.36 and 2 at 2.44 Å), 2 Rh at 2.44 Å and 4 Zr at 2.87 Å"}, "shortest_distances_of_other_pairs_Å": {"Zr–Zr": 3.87, "Rh–Rh": 3.87, "Pt–Pt": 3.87}, "lowest_mixture_of_other_formulas": [{"formula": "ZrPtSi", "space_group": "Pnma", "share_of_atoms": 0.6, "formation_energy_eV_per_atom": -1.236, "structure_is_from": "the Materials Project"}, {"formula": "RhPtSi2", "space_group": "P2_1/m", "share_of_atoms": 0.4, "formation_energy_eV_per_atom": -0.831, "structure_is_from": "our own calculations"}], "energy_above_that_mixture_meV_per_atom": 49}, "notes_on_the_results": {"notes": ["No lower state came from starting with parallel or opposed spins."]}, "run_times": {"relaxation_and_ground_state": ["The learned potential PET-MAD, first guess at the structure, which DFT may not use (10 atoms): 11 s on 4 vCPUs (Intel Xeon).", "r²SCAN single point, 10 runs: from 8 s (10 atoms, 200 k-points, light settings) to 32 s (20 atoms, 98 k-points, spin-polarised, light settings) on 4 vCPUs (AMD EPYC), summing to 3.2 min.", "r²SCAN single point (20 atoms, 128 k-points, spin-polarised, light settings): 21 s on 16 vCPUs (AMD EPYC).", "r²SCAN relaxation (10 atoms, 256 k-points, 6 steps): 13 s on 16 vCPUs (AMD EPYC).", "r²SCAN single point with band energies (10 atoms, 294 k-points, bands at 149 k-points): 11 s on 16 vCPUs (AMD EPYC).", "r²SCAN single point with density of states (10 atoms, 128 k-points, 1,024-point k-mesh for the density of states): 29 s on 4 vCPUs (AMD EPYC).", "r²SCAN+SOC single point with density of states (10 atoms, 128 k-points, 1,024-point k-mesh for the density of states): 24 s on 16 vCPUs (AMD EPYC).", "Together these used 34 vCPU-minutes."]}}